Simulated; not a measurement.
{"series": "Crystals of M2(C5H9O2)2(Et)4 (C5H9O2 is [O-]CC1CCCO1; Et is C[CH2-])", "what_changes": "the metal M, or the crystal's form", "about": "These values are gathered from the members' own records, and the series may have further members that aren't given here. A pair of members is compared in the methods that have both. The methods disagree on it if two put it in opposite orders, each by more than any stated margin, and it's otherwise too close to tell if one is within that margin. Signs are counted likewise. A percentage is null where the mean size is within the margin. Agreement between methods doesn't show that they're right.", "quantities": [{"quantity": "the static energy of sublimation, in kJ/mol", "methods_and_checks": ["Plane-wave PAW DFT in VASP 6.6.1, at 520 eV, without spin–orbit coupling. rev-vdW-DF2 relaxed the crystal, with its cell and in its starting symmetry unless a mode at Γ proved clearly unstable, and the free molecule. r²SCAN-D4, r²SCAN+rVV10 and, in all but the dearest crystals, PBE0-D4 are single points on those structures. The compound is taken to stay this crystal and to evaporate whole: melting, other crystal forms, the loss of a ligand and decomposition weren't calculated, so a value doesn't show that it can be sublimed. In a check against measurements, rev-vdW-DF2 met our marks for enthalpies and temperatures, but missed our mark for changes between like compounds. They're mostly halides, carbonyls, cyclopentadienyls and β-diketonates, with no amide or alkoxide. Some vibrations, single points and gases' shapes were redone after its first scores. On 69 measured crystals the enthalpy's mean error was 13% in rev-vdW-DF2, 13% in r²SCAN-D4, 19% in r²SCAN+rVV10 and 11% in PBE0-D4, with biases of +8%, +3%, +17% and +3%. Part of that is the measurements', as two of one compound differ by 13% on average, in the 39 that have several. In rev-vdW-DF2 the change between 92 like pairs was off by 14 kJ/mol (81% of its mean size), with the right sign in 40 of the 53 changes of 10 kJ/mol or more. On 29, the kelvins at which a measured pressure is reached were off by 8%, 12%, 8% and 12%, in that order of methods, and the pressures by a mean 1.0, 1.6, 1.0 and 1.7 powers of ten. For the 16 metal-organics, hypothetical packings included, log10 of the calculated pressure over the measured one averaged +1.2, +1.9, +0.1 and +2.4, and 9 M(acac)3's entropies of sublimation were 12 to 20% too high, which r²SCAN+rVV10's high enthalpies offset. Hypothetical packings were off by 24% in 25 enthalpies and 15% in 6 temperatures, in rev-vdW-DF2. The worst temperature, ZrBr4's, was off by -44%."], "members": [{"member": "Al2(C5H9O2)2(Et)4 in P2_1/c, COD 4060160", "rev-vdW-DF2": 152.4, "r²SCAN-D4": 138.3, "r²SCAN+rVV10": 157.6, "PBE0-D4": 128.1}, {"member": "Ga2(C5H9O2)2(Et)4 in P2_1/c, hypothetical, packed as its analogue in COD 4060160", "rev-vdW-DF2": 134.5, "r²SCAN-D4": 124.3, "r²SCAN+rVV10": 140.0, "PBE0-D4": 120.1}, {"member": "In2(C5H9O2)2(Et)4 in P2_1/c, hypothetical, packed as its analogue in COD 4060160", "rev-vdW-DF2": 129.5, "r²SCAN-D4": 118.0, "r²SCAN+rVV10": 134.9, "PBE0-D4": 114.9}], "agreement": {"margin": 2.0, "all methods": {"on_each_member's_sign": {"agree": 3, "disagree": 0}, "on_each_pair's_order": {"agree": 3, "disagree": 0}}, "r²SCAN-D4 against rev-vdW-DF2": {"on_each_member's_sign": {"agree": 3, "disagree": 0}, "on_each_pair's_order": {"agree": 3, "disagree": 0}, "mean_difference": -11.9, "mean_absolute_difference_as_percent_of_the_mean_size": 8.6, "mean_absolute_difference_in_changes_between_members_as_percent_of_their_mean_size": 17.0}, "r²SCAN+rVV10 against rev-vdW-DF2": {"on_each_member's_sign": {"agree": 3, "disagree": 0}, "on_each_pair's_order": {"agree": 3, "disagree": 0}, "mean_difference": 5.37, "mean_absolute_difference_as_percent_of_the_mean_size": 3.9, "mean_absolute_difference_in_changes_between_members_as_percent_of_their_mean_size": 1.3}, "PBE0-D4 against rev-vdW-DF2": {"on_each_member's_sign": {"agree": 3, "disagree": 0}, "on_each_pair's_order": {"agree": 3, "disagree": 0}, "mean_difference": -17.8, "mean_absolute_difference_as_percent_of_the_mean_size": 12.8, "mean_absolute_difference_in_changes_between_members_as_percent_of_their_mean_size": 43.2}}}]}